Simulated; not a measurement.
{"formula": "Hf3TiO8", "space_group": "I-42m", "property": "vacancy", "of": {"defect": "Hf vacancy", "charge": 0}, "method": {"name": "r²SCAN supercell, relaxed in a fixed cell", "program": "dft", "known_error": "In 25 pure metals the vacancy's energy was 0.3 eV from the measured one on average and up to 1.1 eV off, and five vacancies other than O's in compounds with a gap were 0.2 to 1.1 eV too low; no alloy or metallic compound was checked, and of magnetic compounds only two oxides, whose O vacancies were 0.3 and 0.9 eV too high."}, "notes": ["Those differ slightly, which adds to the error of any difference between the runs, and can by itself fail a check.", "Only the neutral defect was calculated, though in a crystal with a gap a charged one may cost less.", "An element's sites are numbered in the order in which the structure lists them.", "The values leave out spin–orbit coupling.", "The remaining notes are on the crystal's structure and ground state.", "In a wide-gap oxide of Ti, V, Nb, Ta, Mo or W, the gap in r²SCAN is typically 0 to 15% below the measured edge of absorption, by our tests."], "structure": {"cell": {"a": 5.012, "c": 10.408}, "sites": [["Hf", "2a", 0, 0, 0], ["Hf", "4d", 0, 0.5, 0.25], ["Ti", "2b", 0, 0, 0.5], ["O", "8i", 0.208, 0.208, 0.1572], ["O", "8i", 0.2238, 0.2238, 0.4084]], "relaxed_in": "r²SCAN", "starting_structure": "an ordered model of a disordered alloy, made by putting other elements into a structure from the Materials Project or the Crystallography Open Database and relaxing it with the learned potential PET-OMat"}, "values": {"formation_energy_with_its_atom_put_in_its_element_eV": null, "element_as": null, "change_of_net_moment_muB": null}, "ground_state": {"method": "r²SCAN", "program": "dft", "energy_above_hull_meV_per_atom": 35, "magnetic_order": "none"}, "notes_on_the_results": {"notes": ["Its energy isn't settled. Of the 51 atoms over 5.0 Å away, it moves 8 by more than the 0.5 Å that is allowed. The largest such move is O's 0.56 Å, so the supercell may be too small for it, or the crystal unstable. The crystal itself has a lower form, into which the defect lets it relax. With the atom put back, the supercell of 96 atoms relaxes to 11 meV per atom under the crystal, or 1.08 eV in all. There Ti has moved furthest, by 0.48 Å, and to within 0.1 Å the space group is P2_12_12. In a supercell of 96 atoms that repeats every 10.0 Å, the calculation gave 15.77 eV for the vacancy on Hf2, against hcp Hf (space group P6_3/mmc). The vacancy is set against the supercell relaxed without it, which lies 1.08 eV under the undistorted crystal. The cell's net moment changed by 2.00 μB. A lone vacancy's energy in this crystal may be very different, so nothing here counts as a value. A learned potential (PET-OMat) gave DFT its first guess. 12 further starting structures for DFT had a new bond or two between the vacancy's anions. One of those gave the lowest form. Its lead over the other forms may include the crystal's own gain."]}, "run_times": {"this_property": ["The learned potential PET-OMat, relaxations of a supercell with a vacancy (95 atoms, 2 defect positions): 2.3 min on 16 vCPUs (AMD EPYC).", "r²SCAN relaxation in a fixed cell, 25 runs (9 k-points): from 71 s (95 atoms, 9 steps) to 6.8 min (95 atoms, spin-polarised, 15 steps) on 16 vCPUs (AMD EPYC), summing to 94 min.", "r²SCAN single point, 40 runs: from 30 s (95 atoms, 9 k-points) to 3.2 min (95 atoms, 9 k-points, spin-polarised) on 16 vCPUs (AMD EPYC), summing to 70 min.", "r²SCAN single point, 2 runs (12 atoms): 10 s (72 k-points) and 13 s (128 k-points) on 4 vCPUs (AMD EPYC).", "r²SCAN single point, 5 runs (95 atoms, 9 k-points, spin-polarised): 4.0 to 20 min each on 16 vCPUs (AMD EPYC), summing to 51 min.", "Together these used 58 vCPU-hours.", "Its runs, timed or not, include those on the perfect crystal, but not any shared ones behind its element's energy."]}}